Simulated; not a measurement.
{"formula": "Ti2VIr", "space_group": "Ama2", "property": "magnetic moments under pressure", "method": {"name": "r²SCAN, from cells of slightly less and more volume with the shape and atoms relaxed, at 0 K", "program": "dft", "known_error": "In our tests of r²SCAN on three strongly magnetic metals, the net moment's fall with pressure was within 12% of the measured one in two of them, but three times too small in YFe₂, and in 29 crystals whose d ln m/d ln V was 1 or more, another meta-GGA found no magnetic order in half, and typically differed by a factor of two in the rest."}, "notes": ["The values leave out spin–orbit coupling.", "The remaining notes are on the crystal's structure and ground state.", "r²SCAN can give a metal moments that are too large, or that the real one lacks, and can choose the wrong order."], "caution": "Some of these results are doubtful; see the notes after them.", "structure": {"cell": {"a": 4.972, "b": 6.928, "c": 6.914}, "sites": [["Ti", "4a", 0, 0, 0], ["Ti", "4b", 0.25, 0.1242, 0.3754], ["V", "4b", 0.25, 0.3746, 0.124], ["Ir", "4b", 0.25, 0.2473, 0.7499]], "relaxed_in": "r²SCAN", "starting_structure": "a calculated one from the Open Quantum Materials Database"}, "values": {"log_moment_slope_with_log_volume": 6.02, "hydrostatic_bulk_modulus_GPa": 188}, "ground_state": {"method": "r²SCAN", "program": "dft", "energy_above_hull_meV_per_atom": 77, "magnetic_order": "antiferromagnetic"}, "notes_on_the_results": {"notes": ["With 2% less and more volume (steps of 0.02 in ln V), and the shape and atoms relaxed, in the same magnetic order, the pressure changes by +3.92 and −3.59 GPa, which is a bulk modulus of 188 GPa. Each 1% of volume changes a by 0.33%, b by 0.34% and c by 0.33%.", "The integral of the spin density's size, which is 0.35 μB per atom, changes by −12.18% when squeezed and by +11.92% when stretched, so d ln m/d ln V is 6.02.", "Its elastic constants didn't settle whether the structure is mechanically stable, and these results are for it with its symmetry kept.", "The remaining notes are on the crystal's structure and ground state.", "The crystal lies 77 meV per atom above another structure of this formula, one from the Materials Project in space group Fm-3m."]}, "run_times": {"this_property": ["r²SCAN relaxation in a fixed cell, 6 runs (16 atoms, 350 k-points, spin-polarised): from 46 s (2 steps) to 81 s (4 steps) on 16 vCPUs (AMD EPYC), summing to 6.3 min."]}}